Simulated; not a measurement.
{"formula": "BaRhGe3", "space_group": "I4mm", "property": "surface energy and work function", "of": {"face": "(1 0 1)", "terminations": ["Ba, with Ge at 1.03 Å and Rh at 1.45 Å beneath it as cut", "Ge, with Ge at 0.64 Å and Rh at 1.65 Å beneath it as cut"]}, "method": {"name": "r²SCAN on a slab", "program": "dft", "known_error": "In our r²SCAN tests, work functions were 0.2 eV too low on average and up to 0.7 (37 faces of 16 crystals), and five elements' mean surface energies within 21% of measurement; compounds' are untested."}, "notes": ["The surface stress is rough: in our test on one face of a metal, it went from 0.8 to 1.9 N/m with the mesh and the thickness.", "The cut breaks 23.5 Ba–Ge (3.35 to 3.45 Å), 7.8 Ba–Rh (3.56 Å), 3.9 Ge–Ge (2.77 Å) and 3.9 Rh–Ge (2.50 Å) bonds per nm², for the two new faces together.", "The slab's two sides differ, so its energy and stress are their means, and any pair of numbers is in the order of the terminations.", "The slab is bare and stoichiometric. A learned potential (PET-OMat) chose its cut and starting positions, from which r²SCAN relaxed it, with its middle held. A reconstruction may have been missed, and no other thickness was tried."], "values": {"mean_surface_energy_J_per_m2": 0.99, "work_function_eV": [1.8, 4.69], "mean_tensile_surface_stress_averaged_over_directions_N_per_m": 1.5, "outer_atoms_move_out_from_slab_middle_A": [{"Ba": -0.09}, {"Ge": -0.11}]}, "structure": {"cell": {"a": 4.54, "c": 10.292}, "sites": [["Ba", "2a", 0, 0, 0], ["Rh", "2a", 0, 0, 0.3497], ["Ge", "2a", 0, 0, 0.5938], ["Ge", "4b", 0, 0.5, 0.2481]], "relaxed_in": "r²SCAN", "starting_structure": "a calculated one from the Materials Project", "slab": {"atoms": 20, "thickness_A": 16.6, "surface_cell": {"a": 4.54, "b": 6.07, "gamma": 112.0}}}, "ground_state": {"method": "r²SCAN", "program": "dft", "energy_above_hull_meV_per_atom": 11, "magnetic_order": "none"}, "notes_on_the_results": {"notes": ["Another cut of this face gives 0.94 J/m², as the mean of its two sides."]}, "run_times": {"this_property": ["The learned potential PET-OMat, first guess at the structure, which DFT may not use (5 atoms): 8 s on 4 vCPUs (Intel Xeon).", "The learned potential PET-OMat, screening and relaxations of candidate slabs, 3 runs (at most 112 atoms): from 27 s (1 face) to 3.6 min (12 faces) on 16 vCPUs, summing to 4.8 min.", "r²SCAN relaxation in a fixed cell, 5 runs (cell with vacuum): from 21 s (15 atoms, 64 k-points, 5 steps) to 2.4 min (40 atoms, 30 k-points, 5 steps) on 16 vCPUs (AMD EPYC), summing to 5.3 min.", "r²SCAN single point, 7 runs: from 26 s (10 atoms, 1,053 k-points) to 4.8 min (40 atoms, 63 k-points, cell with vacuum) on 16 vCPUs, summing to 9.5 min.", "r²SCAN single point, 3 runs: from 46 s (15 atoms, 144 k-points, cell with vacuum) to 71 s (5 atoms, 2,304 k-points) on 4 vCPUs (AMD EPYC), summing to 2.9 min.", "Together these used 5.5 vCPU-hours.", "These runs were for 5 cuts of its faces together."]}}